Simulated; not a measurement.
{"formula": "Zr2CuN", "space_group": "Cmcm", "property": "plasma frequency and Fermi velocity", "method": {"name": "r²SCAN", "program": "The DFT code and BoltzTraP2 26.3.1", "known_error": "In our tests on 28 metals, its plasma frequencies missed the measured ones by 13% in the median and were mostly too high, most of all in the magnets Fe and FeSn, at 1.7 and 2.6 times the measured."}, "notes": ["BoltzTraP2 interpolated the bands from 5175 irreducible k-points. The sums over the Fermi surface are at 300 K, without spin–orbit coupling. The plasma frequency is Drude's, unscreened. All electrons are taken to have one mean free path λ, which isn't calculated. Correlations that make electrons heavier are left out."], "structure": {"cell": {"a": 3.247, "b": 16.5, "c": 4.465}, "sites": [["Zr", "4c", 0, 0.0983, 0.25], ["Zr", "4c", 0, 0.2902, 0.25], ["Cu", "4c", 0, 0.46, 0.25], ["N", "4c", 0, 0.6948, 0.25]], "relaxed_in": "r²SCAN", "starting_structure": "a calculated one from the Alexandria database"}, "values": {"plasma_frequency_eV": 3.34, "rms_fermi_velocity_1e5_m_per_s": 4.39, "resistivity_times_mean_free_path_1e-16_ohm_m2": 20.0, "lowest_plasma_frequency_eV": 2.65, "highest_plasma_frequency_eV": 3.93, "resistivity_times_mean_free_path_along_best_axis_1e-16_ohm_m2": 15.4, "resistivity_times_mean_free_path_along_worst_axis_1e-16_ohm_m2": 35.0}, "ground_state": {"method": "r²SCAN", "program": "dft", "energy_above_hull_meV_per_atom": 36, "magnetic_order": "none"}, "notes_on_the_results": {"notes": ["The plasma frequency is 3.93 eV along a, 3.33 along c and 2.65 along b, with a root mean square of 3.34. On their own k-mesh, these sums have 0.33 states per eV and atom at the Fermi level.", "The resistivity times λ is 15.4 × 10⁻¹⁶ Ω m² along a, 17.8 along c and 35.0 along b, with a harmonic mean of 20.0."]}, "run_times": {"this_property": ["r²SCAN single point with band energies (8 atoms, 384 k-points, bands at 108 k-points): 19 s on 4 vCPUs (AMD EPYC).", "r²SCAN single point with band energies, 11 runs (8 atoms, 384 k-points): from 9 s (bands at 320 k-points) to 21 s (bands at 1,725 k-points) on 16 vCPUs (AMD EPYC), summing to 2.5 min.", "BoltzTraP2, band interpolation and Boltzmann transport, 4 runs (8 atoms, 4 bands): from 4 s (108 irreducible k-points) to 31 s (1,943 irreducible k-points) on 4 vCPUs (Intel Xeon), summing to 44 s.", "BoltzTraP2, band interpolation and Boltzmann transport (8 atoms, 4 bands, 5,175 irreducible k-points): 83 s on 32 vCPUs (AMD EPYC).", "Together these used 89 vCPU-minutes."]}}